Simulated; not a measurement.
{"formula": "Sc2Ge2O7", "space_group": "C2/m", "property": "point defect", "of": {"defect": "interstitial Sc"}, "method": {"name": "r²SCAN supercell at one k-point, searched from several starting structures in PBEsol, corrected for its size, and set against HSE06's band edges", "program": "VASP 6.6.1, with our DFT code for the band edges and the permittivity, and pydefect 0.10.1 for the correction", "known_error": "This sort of defect wasn't checked systematically, but donors' levels deeper than 0.1 eV were 0.4 eV from measured ones on average, and anion vacancies' 0.6 eV; formation energies were 0.5 eV off for Schottky and Frenkel pairs, nearly all in halides, and a like calculation of neutral oxygen vacancies was 0.8 eV off."}, "notes": ["Charges from +3 to +1 were calculated, in a supercell of 66 atoms whose images lie 9.8 Å apart. There, at one mean-value k-point, away from Γ, VASP relaxed five defect structures with PBEsol, and then, with r²SCAN, the best at each charge that the defect held. A relaxation stops, often at its first step in the second functional, once it is predicted to gain under 4 meV more in the first or 8 meV in the second, and that gain is counted. One that runs out of steps may have up to 50 meV left. The size correction (after Kumagai and Oba) uses a static permittivity of 12 to 43 by axis.", "Each charge's spin was chosen in PBEsol, at a k-point that splits degenerate levels, so a higher one may be the true one. Only its likeliest places were calculated, so a lower one may have been missed. Only the nearest neighbours are listed, so longer bonds may be left out.", "The remaining notes are on the crystal's structure and ground state.", "The gap in r²SCAN is typically 20 to 30% too narrow, by our tests."], "caution": "Some of these results are doubtful; see the notes after them.", "structure": {"cell": {"a": 6.569, "b": 8.696, "c": 4.921, "beta": 102.68}, "sites": [["Sc", "4g", 0, 0.3093, 0], ["Ge", "4i", 0.2369, 0, 0.4039], ["O", "2c", 0, 0, 0.5], ["O", "4i", 0.4128, 0, 0.7296], ["O", "8j", 0.2382, 0.1669, 0.2046]], "relaxed_in": "r²SCAN", "starting_structure": "a calculated one from the Open Quantum Materials Database"}, "values": {"stable_charges": null, "transition_levels": null, "formation_energy_with_fermi_level_at_valence_band_top_eV": null, "formation_energy_with_fermi_level_in_mid_gap_eV": null}, "ground_state": {"method": "r²SCAN", "program": "our DFT code", "energy_above_hull_meV_per_atom": 11, "magnetic_order": "none"}, "notes_on_the_results": {"notes": ["The perfect crystal gains by a distortion that a defect or a carrier set off in another calculation, so it is probably unstable at 0 K, and these numbers are for the undistorted form.", "The band edges are HSE06's, by our DFT code, 6.3 eV apart. Aligned by the mean electrostatic potential, HSE06's valence-band top lies 0.78 eV below r²SCAN's, and its conduction-band bottom 0.45 eV above r²SCAN's, whose gap is 5.11 eV with the supercell's settings. Unless it is said below, a deep level stays put while those edges move, so its depth changes by that edge's shift.", "The defect's levels aren't settled, since at a charge of +1 the whole cell rearranged. Started from the same rearrangement, the perfect supercell gains nothing that matters in PBEsol, so the rearrangement is the defect's own, and reaches too far for this cell.", "The study goes on without counting those runs of the defect, so none of the numbers below is settled. That leaves no calculated state at a charge of +1, though one there may be stable. It may lie far lower, so any formation energy below may be far too high, and any charge beyond those that were calculated is a guess. As the Fermi level rises through the gap, the defect's charge goes from +3 to +2, then +1, then 0. (+3/+2) lies 4.78 eV above the valence-band top and 1.55 eV below the conduction-band bottom. (+2/+1) isn't settled: at a charge of +1, a state that holds its electron may be missing. (+1/0) isn't settled: at a charge of +1, a state that holds its electron may be missing. It isn't known whether the defect can turn negative.", "At a charge of +3, it has 6 O at 2.03 to 2.21 Å. At a charge of +2, with one unpaired electron and 59% of the atoms' spin on one Sc, it has 6 O at 2.08 to 2.28 Å and 1 Ge at 2.54 Å.", "Formation energy, not settled: 2.40 eV with the Fermi level in mid-gap (−7.10 eV at the valence-band top and 10.29 eV or less at the conduction-band bottom), under the conditions of growth that favour the defect most, with a chemical potential, counted from the element at 0 K, of −5.65 eV for Sc, in equilibrium with elemental Ge and solid Sc₂GeO₅ from the Materials Project. Under the conditions that favour it least, it costs 2.44 eV more. Where the energy is below zero, the defect would form until it had moved the Fermi level. These energies put the crystal 3 meV per atom above its competing phases of other formulas, which is within the functional's error, so it is taken as level with them, which narrows the chemical potentials' range or fixes them.", "At a charge of +2 the defect can capture a hole from the valence-band top, which frees 4.78 eV. Its luminescence isn't settled, since its levels aren't, so these numbers are only for information. The atoms then move, by 2.1 amu^½ Å in mass-weighted distance, and give 1.09 eV to phonons, so the emission peaks at 3.70 eV. Of that relaxation, 0.45 eV is the correction for the cell's size, mostly for the ions' polarisation beyond it. The motion and its forces are only those within the cell. By the forces that set off that motion, the phonons' mean energy is 63 meV, and so the Huang–Rhys factor is 17. That makes the band 0.62 eV wide at half its height in the cold, and 0.67 eV at 300 K. The two states' parabolas cross 3.1 eV up, which is the classical barrier to capture without light. Any error in HSE06's gap passes into these energies.", "At a charge of +3 and +1 at least one starting structure didn't settle, or rearranged the whole cell, and is left out. Where Sc has a partly filled d or f shell, its levels are less sure, since r²SCAN misplaces such a shell.", "These further numbers aren't settled. A state at a charge of +1 isn't counted, since the whole cell rearranged. If it is counted, then by r²SCAN's own states, at +3, +2 and +1, the metastable (+2/+1) lies 3.10 eV below the conduction-band bottom, and (+3/+1) lies 2.33 eV below the conduction-band bottom.", "The remaining notes are on the crystal's structure and ground state.", "The crystal lies 11 meV per atom above another structure of this formula, one from the Materials Project in space group Fd-3m."]}, "run_times": {"this_property": ["Our DFT code, r²SCAN single point (11 atoms, 80 k-points): 5 s on 4 vCPUs (AMD EPYC).", "Our DFT code, HSE06 single point with band energies (11 atoms, 48 k-points, bands at 2 k-points): 27 s on 16 vCPUs (AMD EPYC).", "Our DFT code, r²SCAN single point with band energies (11 atoms, 144 k-points, bands at 4 k-points): 7 s on 4 vCPUs (AMD EPYC).", "Our DFT code, r²SCAN DFPT Γ-point phonons, permittivity and Born charges with their ground state (11 atoms, 80 k-points, further k-points of its own for the field's response): 20 s on 16 vCPUs (AMD EPYC).", "pydefect, finite-size charge corrections, 12 runs: 2 to 3 s each on 4 vCPUs (AMD EPYC), summing to 29 s.", "Its runs, timed or not, include those on the perfect crystal, and any on an element, but not those behind its hull of competing phases."]}}